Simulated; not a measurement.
{"material": "MgAg on AlGaN₂(000-1)", "family": "contacts to nitride semiconductors", "design": {"semiconductor": "AlGaN2", "face": "(000-1)", "contact": "MgAg"}, "name": "MgAg on AlGaN₂(000-1)", "semiconductor": "AlGaN2", "semiconductor_face": "(000-1)", "contact": "MgAg", "contact_structure": "relaxed from COD 1509456", "contact_space_group": "Pm-3m", "spin": "none, so any magnetic order is left out", "terminating_element": null, "segregated_element": null, "method": "Periodic cells of alternating semiconductor and contact, each with two interfaces and its own orientation of the contact, which takes the strain. The learned potential PET-MAD chose each cell's endings and arrangement. Our DFT code then relaxed all but the semiconductor's middle in r²SCAN (PAW, 480 eV). A barrier joins r²SCAN's Fermi level to the bulk's HSE06 band edges through the electrostatic potential in that middle, with spin–orbit coupling in the valence edge. It is the named face's, and the interface energy is the mean of that face's and the opposite one's. The interface energy is against the bulk semiconductor and the strained contact, whose strain energy is the learned potential's, at the chemical potentials given, which are in the middle of any range that is left free, and against the pure element for any added atoms. That with no reservoir has each cell at the potentials that favour it least, of those that the two crystals allow with the difference between the two mixed elements held as given. A relaxation has settled once its forces are under 0.12 eV/Å and the next step promises under 0.03 eV, or once they are under 0.35 eV/Å and two steps have gained under 0.03 eV.", "check_against_measurements": {"summary": "This method failed its comparison with measurements on such contacts. Against published electron barriers of 13 contacts on GaN and AlN, it was 1.16 eV off (root mean square), though studies of n-type and p-type layers differ by more than that among themselves. Within one study, the difference between two contacts was 1.00 eV off, which is worse than the 0.42 eV of predicting none. AlGaN₂, BN, most compounds and interface energies are unchecked. That comparison came before the search was made to favour stoichiometric faces, and a rerun of most of its cases was still worse than predicting none. The calculated gaps of GaN and AlN are 3.15 and 5.61 eV, against a measured 3.43 (Liu et al., MRS Proceedings) and 6.02 (Physical Review B 82, 075208, 2010). So these values are this method's, and aren't known to be a real contact's.", "properties": {}}, "notes": ["across this face the ordered alloy is a stack of pure planes, and each face is tried with only three of its four endings, so which parent compound's layer the contact meets, and a surplus of up to a plane, needn't be a preference", "on this polar face the barrier is rough, as the potential's slope in the semiconductor's middle is followed in a straight line to the face", "every interface is clean and at 0 K; the search lets the outer 3 to 4 Å of each crystal mix, which for a reactive metal can take up most or all of the contact, as that may be only 11 Å thick", "the search is short and can miss the lowest arrangement, and the barriers have no image lowering or band bending", "the k-mesh is shifted to leave out the zone's centre, so states at a band's very edge aren't sampled; a negative barrier means that the Fermi level lies in the band, and its size is rough", "VASP supplied the band edges' small steps from the k-mesh to the true extrema, and the spin–orbit shift", "the two mixed elements' chemical potentials differ as the energies of formation of AlN and GaN do, or as nearly as the contact allows", "in choosing the cells, any more or less N than a stoichiometric face has was priced at whichever end of the semiconductor's range of chemical potentials favours it least", "AlGaN₂ is an ordered crystal, which stands for the alloy with equal parts", "the search could add or remove outer atoms, so the element that meets the contact needn't be the one that usually ends this face"], "caution": "Some of these results are doubtful; see the notes after them.", "electron_barrier_eV": 1.02, "hole_barrier_eV": 3.16, "hse06_band_gap_eV": 4.18, "interface_energy_J_per_m2": 1.35, "interface_energy_with_no_reservoir_J_per_m2": 1.55, "values_are": "means over the cells", "cells_without_a_result": 0, "barrier_standard_error_eV": 0.37, "barrier_standard_error_is": "from these cells' scatter", "chemical_potentials_against_the_elements_eV": {"Al": -2.6, "Ga": -0.65, "N": -0.65, "Mg": -0.21, "Ag": -0.21}, "cells": [{"contact_face": "(111)", "contact_strains_percent": [2.9, 2.9], "area_angstrom2": 60.0, "formula": "Ag18Al32Ga29Mg22N63", "electron_barrier_eV": 1.02, "hole_barrier_eV": 3.16, "interface_energy_J_per_m2": 1.17, "rough_electron_barrier_at_the_opposite_face_eV": 2.13, "k_mesh": [4, 4, 1], "largest_force_eV_per_angstrom": 0.09, "relaxation_settled": true, "thickest_mixed_layer_angstrom": 2.3, "contact_atoms": 40, "contact_atoms_over_3.6_angstrom_from_the_semiconductors": 22, "structure_from_the_learned_potential": {"lattice_angstrom": [[6.291, 5.448, 0.0], [-7.864, 2.724, 0.0], [2.854, -1.036, 35.519]], "species": ["Ag", "Ag", "Ag", "Ag", "Mg", "Ag", "Mg", "Ag", "Mg", "Ga", "Mg", "N", "N", "N", "N", "Al", "N", "Mg", "Al", "N", "N", "Al", "Mg", "Al", "Ga", "Ga", "Ga", "N", "N", "N", "N", "N", "N", "N", "Ga", "Ga", "Ga", "Ga", "Al", "Al", "Al", "Al", "Al", "Al", "Al", "N", "N", "N", "N", "N", "N", "N", "Ga", "Ga", "Ga", "Ga", "Ga", "Ga", "Ga", "N", "N", "N", "N", "N", "N", "N", "Al", "Al", "Al", "Al", "Al", "Al", "Al", "N", "N", "N", "N", "N", "N", "N", "Ga", "Ga", "Ga", "Ga", "Ga", "Ga", "Ga", "N", "N", "N", "N", "N", "N", "N", "Al", "Al", "Al", "Al", "Al", "Al", "Al", "N", "N", "N", "N", "N", "N", "N", "Ga", "Ga", "Ga", "Ga", "Ga", "Ga", "Ga", "N", "N", "N", "N", "N", "N", "N", "Al", "Al", "Al", "Al", "Al", "Al", "Al", "N", "N", "N", "N", "N", "N", "N", "Mg", "Mg", "Mg", "Mg", "Mg", "Ag", "Ag", "Ag", "Mg", "Mg", "Ag", "Ag", "Ag", "Mg", "Mg", "Mg", "Ag", "Ag", "Ag", "Mg", "Mg", "Mg", "Ag", "Ag", "Ag", "Mg", "Mg", "Mg"], "cartesian_positions_angstrom": [[-0.027, 7.37, -15.14], [2.953, 3.85, -15.329], [-1.536, 2.788, -14.192], [0.541, 4.225, -12.878], [-1.775, 5.854, -13.54], [-1.472, 0.262, -12.663], [2.205, 6.488, -13.606], [-3.69, 3.865, -12.714], [-6.719, 4.167, -13.438], [3.123, 3.625, -12.744], [-1.558, 2.683, -10.658], [-1.411, 6.414, -9.902], [1.594, 6.265, -9.908], [-6.417, 3.733, -9.921], [3.074, 3.65, -9.81], [0.049, 5.421, -10.33], [-1.598, 0.779, -9.916], [-4.779, 2.722, -10.441], [-1.576, 8.171, -10.301], [-3.128, 3.622, -9.978], [0.039, 3.658, -9.91], [3.125, 5.388, -10.322], [-3.112, 5.507, -10.45], [1.573, 2.78, -10.336], [-3.138, 3.628, -8.065], [-1.58, 0.917, -7.918], [-0.014, 3.623, -7.93], [-1.575, 8.174, -7.281], [3.147, 5.455, -7.258], [0.006, 5.44, -7.272], [1.56, 2.724, -7.256], [-3.131, 5.431, -7.292], [-4.714, 2.732, -7.31], [-1.587, 2.726, -7.294], [3.148, 3.625, -7.871], [-6.293, 3.644, -7.92], [1.577, 6.355, -7.922], [-1.561, 6.35, -7.911], [-4.712, 2.728, -5.397], [-3.14, 5.437, -5.387], [-1.58, 2.728, -5.388], [0.003, 5.446, -5.372], [0.002, 0.0, -5.374], [1.567, 2.723, -5.363], [3.148, 5.452, -5.364], [-6.288, 3.628, -4.813], [3.148, 3.629, -4.814], [-3.148, 3.629, -4.811], [-1.573, 6.355, -4.814], [-1.569, 0.911, -4.81], [-0.007, 3.631, -4.808], [1.572, 6.359, -4.813], [-6.291, 3.632, -2.846], [3.145, 3.632, -2.846], [-3.145, 3.632, -2.846], [-1.573, 6.356, -2.846], [-1.573, 0.908, -2.846], [0.0, 3.632, -2.846], [1.573, 6.356, -2.846], [-4.718, 2.724, -2.178], [-3.145, 5.448, -2.178], [-1.573, 2.724, -2.178], [0.0, 5.448, -2.178], [0.0, 0.0, -2.178], [1.573, 2.724, -2.178], [3.145, 5.448, -2.178], [-4.718, 2.724, -0.286], [-3.145, 5.448, -0.286], [-1.573, 2.724, -0.286], [0.0, 5.448, -0.286], [0.0, 0.0, -0.286], [1.573, 2.724, -0.286], [3.145, 5.448, -0.286], [-6.291, 3.632, 0.286], [3.145, 3.632, 0.286], [-3.145, 3.632, 0.286], [-1.573, 6.356, 0.286], [-1.573, 0.908, 0.286], [0.0, 3.632, 0.286], [1.573, 6.356, 0.286], [-6.291, 3.632, 2.252], [3.145, 3.632, 2.252], [-3.145, 3.632, 2.252], [-1.573, 6.356, 2.252], [-1.573, 0.908, 2.252], [0.0, 3.632, 2.252], [1.573, 6.356, 2.252], [-4.718, 2.724, 2.919], [-3.145, 5.448, 2.919], [-1.573, 2.724, 2.919], [0.0, 5.448, 2.919], [0.0, 0.0, 2.919], [1.573, 2.724, 2.919], [3.145, 5.448, 2.919], [-4.72, 2.726, 4.806], [-3.142, 5.451, 4.804], [-1.572, 2.724, 4.806], [0.004, 5.45, 4.806], [0.001, -0.003, 4.805], [1.576, 2.722, 4.803], [3.143, 5.449, 4.803], [-6.295, 3.631, 5.402], [3.146, 3.632, 5.396], [-3.148, 3.636, 5.385], [-1.569, 6.353, 5.402], [-1.575, 0.902, 5.386], [0.006, 3.632, 5.385], [1.574, 6.361, 5.402], [3.145, 3.634, 7.344], [-1.582, 0.895, 7.329], [0.017, 3.632, 7.328], [-3.153, 3.648, 7.329], [1.579, 6.374, 7.356], [-6.308, 3.63, 7.356], [-1.561, 6.344, 7.356], [-1.572, 2.725, 7.962], [3.14, 5.447, 8.04], [1.577, 2.721, 8.04], [-3.145, 5.456, 8.039], [-4.721, 2.751, 8.036], [6.27, 5.435, 8.038], [0.023, 5.438, 8.036], [-1.57, 2.725, 9.808], [3.133, 5.418, 9.917], [1.609, 2.73, 9.916], [-3.165, 5.478, 9.914], [0.083, 5.4, 9.908], [6.207, 5.408, 9.911], [-4.712, 2.822, 9.908], [-1.605, 0.96, 10.56], [-3.084, 3.636, 10.556], [-0.026, 3.582, 10.559], [3.145, 3.633, 10.57], [-6.375, 3.604, 10.585], [1.589, 6.448, 10.581], [-1.503, 6.299, 10.579], [-0.0, 7.262, 11.927], [-1.741, 4.611, 11.977], [-3.126, 1.646, 11.981], [0.154, 1.936, 11.995], [3.149, 3.634, 12.708], [-4.265, 3.576, 13.63], [5.287, 5.449, 13.587], [0.491, 4.556, 13.62], [-1.62, 2.746, 14.597], [-0.01, 7.191, 14.794], [2.657, 6.157, 14.585], [-2.312, 5.508, 14.551], [1.15, 1.909, 14.66], [-4.272, 3.528, 16.319], [0.453, 4.45, 16.302], [5.365, 5.607, 16.251], [-1.57, 2.714, 17.407], [3.167, 3.642, 15.895], [-0.051, 7.253, 17.483], [1.16, 1.875, 18.077], [-2.296, 5.51, 17.498], [2.652, 6.17, 17.638], [-4.014, 3.535, 19.112], [0.532, 4.691, 19.064], [5.346, 5.496, 19.026], [-1.274, 2.738, 20.147], [3.146, 3.593, 19.731], [0.146, 7.374, 20.161]]}, "structure_relaxed_in_r2scan": {"lattice_angstrom": [[6.291, 5.448, 0.0], [-7.864, 2.724, 0.0], [2.832, -1.052, 35.695]], "species": ["Ag", "Ag", "Ag", "Ag", "Mg", "Ag", "Mg", "Ag", "Mg", "Ga", "Mg", "N", "N", "N", "N", "Al", "N", "Mg", "Al", "N", "N", "Al", "Mg", "Al", "Ga", "Ga", "Ga", "N", "N", "N", "N", "N", "N", "N", "Ga", "Ga", "Ga", "Ga", "Al", "Al", "Al", "Al", "Al", "Al", "Al", "N", "N", "N", "N", "N", "N", "N", "Ga", "Ga", "Ga", "Ga", "Ga", "Ga", "Ga", "N", "N", "N", "N", "N", "N", "N", "Al", "Al", "Al", "Al", "Al", "Al", "Al", "N", "N", "N", "N", "N", "N", "N", "Ga", "Ga", "Ga", "Ga", "Ga", "Ga", "Ga", "N", "N", "N", "N", "N", "N", "N", "Al", "Al", "Al", "Al", "Al", "Al", "Al", "N", "N", "N", "N", "N", "N", "N", "Ga", "Ga", "Ga", "Ga", "Ga", "Ga", "Ga", "N", "N", "N", "N", "N", "N", "N", "Al", "Al", "Al", "Al", "Al", "Al", "Al", "N", "N", "N", "N", "N", "N", "N", "Mg", "Mg", "Mg", "Mg", "Mg", "Ag", "Ag", "Ag", "Mg", "Mg", "Ag", "Ag", "Ag", "Mg", "Mg", "Mg", "Ag", "Ag", "Ag", "Mg", "Mg", "Mg", "Ag", "Ag", "Ag", "Mg", "Mg", "Mg"], "cartesian_positions_angstrom": [[-0.059, 7.432, -15.202], [2.922, 3.84, -15.386], [-1.55, 2.817, -14.213], [0.538, 4.285, -12.947], [-1.838, 5.859, -13.631], [-1.428, 0.294, -12.713], [2.235, 6.524, -13.66], [-3.806, 3.887, -12.864], [-6.731, 4.254, -13.534], [3.149, 3.685, -12.753], [-1.567, 2.683, -10.611], [-1.415, 6.414, -9.907], [1.592, 6.271, -9.902], [-6.413, 3.724, -9.912], [3.071, 3.654, -9.831], [0.049, 5.42, -10.32], [-1.599, 0.772, -9.895], [-4.758, 2.731, -10.466], [-1.58, 8.173, -10.309], [-3.125, 3.625, -9.927], [0.044, 3.658, -9.894], [3.123, 5.397, -10.338], [-3.113, 5.488, -10.468], [1.567, 2.77, -10.333], [-3.138, 3.628, -8.044], [-1.582, 0.914, -7.924], [-0.013, 3.62, -7.932], [-1.574, 8.171, -7.277], [3.144, 5.452, -7.256], [0.006, 5.441, -7.27], [1.566, 2.722, -7.257], [-3.132, 5.441, -7.283], [-4.72, 2.729, -7.295], [-1.58, 2.721, -7.276], [3.149, 3.626, -7.894], [-6.292, 3.641, -7.933], [1.578, 6.358, -7.935], [-1.561, 6.35, -7.929], [-4.715, 2.727, -5.398], [-3.14, 5.44, -5.391], [-1.578, 2.725, -5.388], [0.002, 5.447, -5.379], [0.0, -0.001, -5.381], [1.569, 2.722, -5.371], [3.146, 5.45, -5.371], [-6.29, 3.629, -4.805], [3.148, 3.629, -4.805], [-3.147, 3.63, -4.804], [-1.572, 6.355, -4.805], [-1.57, 0.909, -4.802], [-0.003, 3.632, -4.802], [1.573, 6.359, -4.804], [-6.291, 3.632, -2.846], [3.145, 3.632, -2.846], [-3.145, 3.632, -2.846], [-1.573, 6.356, -2.846], [-1.573, 0.908, -2.846], [0.0, 3.632, -2.846], [1.573, 6.356, -2.846], [-4.718, 2.724, -2.178], [-3.145, 5.448, -2.178], [-1.573, 2.724, -2.178], [0.0, 5.448, -2.178], [0.0, 0.0, -2.178], [1.573, 2.724, -2.178], [3.145, 5.448, -2.178], [-4.718, 2.724, -0.286], [-3.145, 5.448, -0.286], [-1.573, 2.724, -0.286], [0.0, 5.448, -0.286], [0.0, 0.0, -0.286], [1.573, 2.724, -0.286], [3.145, 5.448, -0.286], [-6.291, 3.632, 0.286], [3.145, 3.632, 0.286], [-3.145, 3.632, 0.286], [-1.573, 6.356, 0.286], [-1.573, 0.908, 0.286], [0.0, 3.632, 0.286], [1.573, 6.356, 0.286], [-6.291, 3.632, 2.252], [3.145, 3.632, 2.252], [-3.145, 3.632, 2.252], [-1.573, 6.356, 2.252], [-1.573, 0.908, 2.252], [0.0, 3.632, 2.252], [1.573, 6.356, 2.252], [-4.718, 2.724, 2.919], [-3.145, 5.448, 2.919], [-1.573, 2.724, 2.919], [0.0, 5.448, 2.919], [0.0, 0.0, 2.919], [1.573, 2.724, 2.919], [3.145, 5.448, 2.919], [-4.72, 2.723, 4.807], [-3.143, 5.447, 4.805], [-1.571, 2.72, 4.808], [0.006, 5.446, 4.807], [0.001, -0.008, 4.807], [1.576, 2.717, 4.804], [3.144, 5.444, 4.805], [-6.295, 3.627, 5.397], [3.147, 3.627, 5.392], [-3.147, 3.633, 5.382], [-1.567, 6.347, 5.397], [-1.573, 0.898, 5.381], [0.008, 3.628, 5.38], [1.576, 6.358, 5.396], [3.147, 3.622, 7.347], [-1.579, 0.884, 7.33], [0.022, 3.621, 7.328], [-3.15, 3.64, 7.33], [1.582, 6.366, 7.354], [-6.305, 3.62, 7.356], [-1.558, 6.334, 7.355], [-1.569, 2.716, 7.943], [3.14, 5.436, 8.022], [1.58, 2.709, 8.03], [-3.14, 5.447, 8.026], [-4.718, 2.742, 8.022], [6.274, 5.423, 8.021], [0.028, 5.427, 8.017], [-1.567, 2.707, 9.799], [3.136, 5.408, 9.912], [1.606, 2.712, 9.924], [-3.158, 5.461, 9.918], [0.083, 5.389, 9.901], [6.217, 5.393, 9.908], [-4.71, 2.8, 9.909], [-1.604, 0.943, 10.511], [-3.08, 3.622, 10.524], [-0.025, 3.566, 10.533], [3.149, 3.62, 10.542], [-6.375, 3.586, 10.57], [1.595, 6.434, 10.558], [-1.493, 6.28, 10.559], [0.012, 7.229, 11.954], [-1.712, 4.566, 11.977], [-3.086, 1.632, 11.996], [0.141, 1.911, 12.022], [3.167, 3.636, 12.703], [-4.253, 3.592, 13.648], [5.244, 5.466, 13.691], [0.506, 4.576, 13.682], [-1.605, 2.754, 14.598], [-0.033, 7.25, 14.825], [2.609, 6.257, 14.602], [-2.268, 5.502, 14.57], [1.181, 1.943, 14.667], [-4.287, 3.59, 16.361], [0.47, 4.456, 16.381], [5.436, 5.731, 16.348], [-1.608, 2.8, 17.466], [3.206, 3.742, 15.727], [0.012, 7.293, 17.575], [1.155, 1.909, 18.214], [-2.359, 5.604, 17.573], [2.689, 6.165, 17.697], [-4.036, 3.568, 19.173], [0.504, 4.738, 19.16], [5.304, 5.443, 19.114], [-1.312, 2.72, 20.189], [3.096, 3.627, 19.891], [0.095, 7.399, 20.279]]}}, {"contact_face": "(110)", "contact_strains_percent": [4.2, -6.7], "area_angstrom2": 60.0, "formula": "Ag21Al34Ga29Mg25N63", "electron_barrier_eV": 0.37, "hole_barrier_eV": 3.81, "interface_energy_J_per_m2": 1.4, "rough_electron_barrier_at_the_opposite_face_eV": 1.88, "k_mesh": [6, 2, 1], "largest_force_eV_per_angstrom": 0.081, "relaxation_settled": true, "thickest_mixed_layer_angstrom": 2.9, "contact_atoms": 46, "contact_atoms_over_3.6_angstrom_from_the_semiconductors": 28, "structure_from_the_learned_potential": {"lattice_angstrom": [[4.718, 2.724, 0.0], [-7.864, 8.172, 0.0], [-2.978, 0.22, 36.921]], "species": ["Ag", "Mg", "Mg", "Ag", "Mg", "Mg", "Ag", "Ag", "Ga", "Ag", "Ag", "Ag", "Ag", "Mg", "Mg", "Mg", "Mg", "Al", "N", "N", "Al", "N", "N", "N", "N", "N", "Al", "Al", "Al", "Al", "Ga", "Ga", "Ga", "Ga", "N", "N", "N", "N", "N", "N", "Ga", "N", "Ga", "Ga", "Al", "Al", "Al", "Al", "Al", "Al", "Al", "N", "N", "N", "N", "N", "N", "N", "Ga", "Ga", "Ga", "Ga", "Ga", "Ga", "Ga", "N", "N", "N", "N", "N", "N", "N", "Al", "Al", "Al", "Al", "Al", "Al", "Al", "N", "N", "N", "N", "N", "N", "N", "Ga", "Ga", "Ga", "Ga", "Ga", "Ga", "Ga", "N", "N", "N", "N", "N", "N", "N", "Al", "Al", "Al", "Al", "Al", "Al", "Al", "N", "N", "N", "N", "N", "N", "N", "Ga", "Ga", "Ga", "Ga", "Ga", "Ga", "Ga", "N", "N", "N", "N", "N", "N", "N", "Al", "Al", "Al", "Al", "Al", "Al", "Al", "N", "N", "N", "N", "N", "N", "N", "Mg", "Mg", "Mg", "Mg", "Mg", "Mg", "Mg", "Ag", "Ag", "Ag", "Ag", "Ag", "Mg", "Mg", "Mg", "Ag", "Mg", "Ag", "Mg", "Ag", "Mg", "Ag", "Mg", "Ag", "Mg", "Ag", "Mg", "Ag", "Mg", "Ag"], "cartesian_positions_angstrom": [[-6.294, 9.047, -15.654], [0.962, 3.665, -15.397], [-0.9, 9.021, -15.468], [-3.19, 7.572, -15.441], [-3.909, 10.357, -15.408], [-2.418, 4.892, -15.471], [-0.1, 6.319, -15.428], [3.347, 4.986, -15.275], [-4.884, 8.393, -13.482], [2.533, 3.023, -12.991], [-0.426, 4.051, -12.885], [-4.367, 5.763, -12.967], [-2.449, 9.485, -12.891], [-1.703, 6.601, -13.048], [0.337, 1.406, -13.163], [1.618, 5.918, -13.076], [-4.721, 8.161, -10.61], [1.55, 2.765, -10.426], [3.136, 3.64, -9.91], [-1.592, 6.342, -9.992], [-1.536, 8.2, -10.4], [-3.136, 3.578, -9.984], [-3.056, 9.121, -9.891], [-0.005, 3.648, -9.843], [-4.682, 6.246, -9.867], [1.479, 0.994, -9.928], [-3.174, 5.405, -10.499], [-1.518, 2.721, -10.467], [-0.026, 5.41, -10.501], [4.716, 2.72, -10.379], [-4.712, 6.353, -7.93], [-6.29, 9.084, -7.953], [-3.144, 9.076, -7.926], [0.002, 3.632, -7.873], [-3.136, 5.437, -7.291], [-1.581, 2.726, -7.278], [-0.001, 5.459, -7.29], [4.722, 2.725, -7.28], [-4.723, 8.173, -7.296], [-1.572, 8.163, -7.282], [-3.146, 3.627, -7.934], [1.577, 2.721, -7.27], [-1.577, 6.356, -7.93], [3.146, 3.632, -7.889], [-4.717, 8.173, -5.383], [-3.143, 5.448, -5.377], [-1.572, 8.171, -5.376], [-1.577, 2.724, -5.364], [-0.001, 5.455, -5.372], [0.005, -0.001, -5.373], [1.576, 2.72, -5.365], [-6.288, 9.078, -4.814], [-4.716, 6.356, -4.821], [-3.146, 9.078, -4.818], [-3.147, 3.633, -4.816], [-1.574, 6.355, -4.816], [3.147, 3.632, -4.816], [-0.001, 3.634, -4.822], [-6.291, 9.08, -2.846], [-4.718, 6.356, -2.846], [-3.145, 9.08, -2.846], [-3.145, 3.632, -2.846], [-1.573, 6.356, -2.846], [3.145, 3.632, -2.846], [0.0, 3.632, -2.846], [-4.718, 8.172, -2.178], [-3.145, 5.448, -2.178], [-1.573, 8.172, -2.178], [-1.573, 2.724, -2.178], [0.0, 5.448, -2.178], [0.0, 0.0, -2.178], [1.573, 2.724, -2.178], [-4.718, 8.172, -0.286], [-3.145, 5.448, -0.286], [-1.573, 8.172, -0.286], [-1.573, 2.724, -0.286], [0.0, 5.448, -0.286], [0.0, 0.0, -0.286], [1.573, 2.724, -0.286], [-6.291, 9.08, 0.286], [-4.718, 6.356, 0.286], [-3.145, 9.08, 0.286], [-3.145, 3.632, 0.286], [-1.573, 6.356, 0.286], [3.145, 3.632, 0.286], [0.0, 3.632, 0.286], [-6.291, 9.08, 2.252], [-4.718, 6.356, 2.252], [-3.145, 9.08, 2.252], [-3.145, 3.632, 2.252], [-1.573, 6.356, 2.252], [3.145, 3.632, 2.252], [0.0, 3.632, 2.252], [-4.718, 8.172, 2.919], [-3.145, 5.448, 2.919], [-1.573, 8.172, 2.919], [-1.573, 2.724, 2.919], [0.0, 5.448, 2.919], [0.0, 0.0, 2.919], [1.573, 2.724, 2.919], [-4.716, 8.175, 4.791], [-3.142, 5.446, 4.799], [-1.568, 8.17, 4.794], [-1.574, 2.725, 4.802], [0.001, 5.446, 4.798], [0.001, 0.003, 4.796], [1.57, 2.728, 4.796], [-6.288, 9.084, 5.393], [-4.717, 6.359, 5.392], [-3.142, 9.078, 5.389], [-3.151, 3.631, 5.406], [-1.568, 6.355, 5.404], [3.143, 3.63, 5.397], [-0.004, 3.632, 5.411], [-3.134, 9.081, 7.318], [-4.709, 6.366, 7.321], [1.577, 0.925, 7.326], [3.134, 3.629, 7.335], [-1.556, 6.352, 7.342], [-3.16, 3.626, 7.349], [-0.019, 3.63, 7.357], [-7.85, 8.17, 8.005], [-3.142, 5.462, 8.026], [-4.711, 8.182, 8.03], [-1.56, 8.18, 8.035], [-1.596, 2.711, 8.042], [1.561, 2.728, 8.057], [-0.006, 5.44, 8.088], [0.023, 0.017, 9.842], [-3.124, 5.455, 9.867], [-4.706, 8.196, 9.873], [-1.542, 8.202, 9.876], [-1.634, 2.668, 9.902], [1.549, 2.773, 9.921], [0.024, 5.403, 9.967], [3.188, 3.576, 10.567], [-3.162, 3.69, 10.593], [-3.126, 9.095, 10.608], [-4.696, 6.387, 10.621], [-0.089, 3.57, 10.616], [-6.276, 9.087, 10.62], [-1.566, 6.392, 10.644], [3.192, 1.928, 12.047], [-0.011, 7.255, 12.126], [-3.067, 7.268, 12.068], [0.025, 1.885, 12.158], [-1.68, 4.287, 12.16], [-6.298, 7.394, 12.193], [1.686, 4.294, 14.282], [-2.098, 8.506, 14.381], [4.352, 2.853, 14.384], [2.0, 1.406, 14.387], [-3.496, 4.396, 14.515], [-0.762, 3.081, 14.564], [-1.248, 5.898, 14.662], [-4.441, 7.087, 14.641], [-0.492, 7.819, 16.885], [-2.916, 6.576, 16.906], [-2.159, 3.844, 16.924], [0.297, 5.047, 16.807], [-3.911, 9.262, 16.739], [-6.206, 7.751, 16.734], [0.852, 2.297, 16.784], [3.131, 3.815, 16.824], [-1.285, 5.824, 19.195], [-3.68, 4.529, 19.253], [1.695, 4.517, 19.171], [-0.588, 3.054, 19.15], [-4.631, 7.212, 19.131], [-2.244, 8.516, 19.103], [0.158, 0.311, 19.074], [2.448, 1.78, 19.126]]}, "structure_relaxed_in_r2scan": {"lattice_angstrom": [[4.718, 2.724, 0.0], [-7.864, 8.172, 0.0], [-2.987, 0.211, 36.987]], "species": ["Ag", "Mg", "Mg", "Ag", "Mg", "Mg", "Ag", "Ag", "Ga", "Ag", "Ag", "Ag", "Ag", "Mg", "Mg", "Mg", "Mg", "Al", "N", "N", "Al", "N", "N", "N", "N", "N", "Al", "Al", "Al", "Al", "Ga", "Ga", "Ga", "Ga", "N", "N", "N", "N", "N", "N", "Ga", "N", "Ga", "Ga", "Al", "Al", "Al", "Al", "Al", "Al", "Al", "N", "N", "N", "N", "N", "N", "N", "Ga", "Ga", "Ga", "Ga", "Ga", "Ga", "Ga", "N", "N", "N", "N", "N", "N", "N", "Al", "Al", "Al", "Al", "Al", "Al", "Al", "N", "N", "N", "N", "N", "N", "N", "Ga", "Ga", "Ga", "Ga", "Ga", "Ga", "Ga", "N", "N", "N", "N", "N", "N", "N", "Al", "Al", "Al", "Al", "Al", "Al", "Al", "N", "N", "N", "N", "N", "N", "N", "Ga", "Ga", "Ga", "Ga", "Ga", "Ga", "Ga", "N", "N", "N", "N", "N", "N", "N", "Al", "Al", "Al", "Al", "Al", "Al", "Al", "N", "N", "N", "N", "N", "N", "N", "Mg", "Mg", "Mg", "Mg", "Mg", "Mg", "Mg", "Ag", "Ag", "Ag", "Ag", "Ag", "Mg", "Mg", "Mg", "Ag", "Mg", "Ag", "Mg", "Ag", "Mg", "Ag", "Mg", "Ag", "Mg", "Ag", "Mg", "Ag", "Mg", "Ag"], "cartesian_positions_angstrom": [[-6.284, 9.052, -15.668], [0.976, 3.661, -15.407], [-0.872, 9.018, -15.49], [-3.165, 7.581, -15.441], [-3.897, 10.368, -15.426], [-2.406, 4.905, -15.505], [-0.071, 6.308, -15.466], [3.346, 5.003, -15.296], [-4.864, 8.406, -13.487], [2.55, 3.044, -12.983], [-0.402, 4.057, -12.884], [-4.323, 5.784, -12.97], [-2.412, 9.488, -12.931], [-1.665, 6.608, -13.069], [0.36, 1.412, -13.18], [1.634, 5.936, -13.087], [-4.722, 8.165, -10.614], [1.538, 2.761, -10.467], [3.125, 3.635, -9.898], [-1.595, 6.341, -9.961], [-1.543, 8.198, -10.437], [-3.138, 3.582, -9.966], [-3.054, 9.133, -9.89], [-0.014, 3.65, -9.845], [-4.691, 6.245, -9.864], [1.475, 0.995, -9.915], [-3.175, 5.41, -10.517], [-1.525, 2.715, -10.487], [-0.03, 5.417, -10.513], [4.711, 2.729, -10.425], [-4.715, 6.35, -7.951], [-6.298, 9.086, -7.973], [-3.143, 9.08, -7.953], [-0.001, 3.631, -7.902], [-3.136, 5.434, -7.278], [-1.584, 2.723, -7.266], [-0.004, 5.459, -7.278], [4.717, 2.726, -7.267], [-4.725, 8.174, -7.288], [-1.576, 8.162, -7.27], [-3.148, 3.624, -7.962], [1.572, 2.722, -7.255], [-1.582, 6.357, -7.957], [3.141, 3.628, -7.92], [-4.721, 8.172, -5.396], [-3.144, 5.445, -5.388], [-1.575, 8.169, -5.387], [-1.578, 2.724, -5.378], [-0.003, 5.454, -5.385], [0.002, -0.002, -5.384], [1.574, 2.719, -5.375], [-6.291, 9.077, -4.797], [-4.718, 6.355, -4.806], [-3.148, 9.078, -4.802], [-3.149, 3.631, -4.799], [-1.575, 6.354, -4.799], [3.146, 3.632, -4.797], [-0.002, 3.634, -4.803], [-6.291, 9.08, -2.846], [-4.718, 6.356, -2.846], [-3.145, 9.08, -2.846], [-3.145, 3.632, -2.846], [-1.573, 6.356, -2.846], [3.145, 3.632, -2.846], [0.0, 3.632, -2.846], [-4.718, 8.172, -2.178], [-3.145, 5.448, -2.178], [-1.573, 8.172, -2.178], [-1.573, 2.724, -2.178], [0.0, 5.448, -2.178], [0.0, 0.0, -2.178], [1.573, 2.724, -2.178], [-4.718, 8.172, -0.286], [-3.145, 5.448, -0.286], [-1.573, 8.172, -0.286], [-1.573, 2.724, -0.286], [0.0, 5.448, -0.286], [0.0, 0.0, -0.286], [1.573, 2.724, -0.286], [-6.291, 9.08, 0.286], [-4.718, 6.356, 0.286], [-3.145, 9.08, 0.286], [-3.145, 3.632, 0.286], [-1.573, 6.356, 0.286], [3.145, 3.632, 0.286], [0.0, 3.632, 0.286], [-6.291, 9.08, 2.252], [-4.718, 6.356, 2.252], [-3.145, 9.08, 2.252], [-3.145, 3.632, 2.252], [-1.573, 6.356, 2.252], [3.145, 3.632, 2.252], [0.0, 3.632, 2.252], [-4.718, 8.172, 2.919], [-3.145, 5.448, 2.919], [-1.573, 8.172, 2.919], [-1.573, 2.724, 2.919], [0.0, 5.448, 2.919], [0.0, 0.0, 2.919], [1.573, 2.724, 2.919], [-4.718, 8.174, 4.8], [-3.142, 5.446, 4.81], [-1.569, 8.169, 4.803], [-1.576, 2.725, 4.811], [0.0, 5.446, 4.807], [-0.001, 0.002, 4.804], [1.568, 2.728, 4.806], [-6.289, 9.084, 5.385], [-4.717, 6.358, 5.387], [-3.142, 9.078, 5.383], [-3.152, 3.631, 5.402], [-1.568, 6.356, 5.4], [3.142, 3.63, 5.391], [-0.005, 3.634, 5.404], [-3.136, 9.079, 7.329], [-4.71, 6.364, 7.335], [1.576, 0.922, 7.333], [3.135, 3.626, 7.346], [-1.554, 6.351, 7.357], [-3.16, 3.624, 7.364], [-0.02, 3.631, 7.368], [-7.851, 8.169, 7.982], [-3.14, 5.458, 8.002], [-4.714, 8.181, 8.004], [-1.562, 8.178, 8.01], [-1.594, 2.709, 8.017], [1.559, 2.726, 8.026], [-0.004, 5.438, 8.073], [0.02, 0.011, 9.853], [-3.126, 5.456, 9.877], [-4.71, 8.191, 9.88], [-1.549, 8.206, 9.886], [-1.632, 2.666, 9.91], [1.546, 2.76, 9.92], [0.018, 5.409, 9.993], [3.177, 3.571, 10.506], [-3.151, 3.684, 10.548], [-3.137, 9.094, 10.545], [-4.691, 6.38, 10.547], [-0.086, 3.564, 10.571], [-6.28, 9.087, 10.56], [-1.569, 6.398, 10.59], [3.209, 1.96, 12.08], [-0.047, 7.295, 12.187], [-3.069, 7.274, 12.111], [0.046, 1.912, 12.219], [-1.725, 4.27, 12.212], [-6.296, 7.441, 12.276], [1.698, 4.276, 14.314], [-2.106, 8.522, 14.425], [4.345, 2.869, 14.411], [2.024, 1.382, 14.403], [-3.485, 4.366, 14.536], [-0.76, 3.082, 14.593], [-1.253, 5.905, 14.686], [-4.425, 7.06, 14.673], [-0.482, 7.814, 16.923], [-2.906, 6.578, 16.94], [-2.156, 3.845, 16.964], [0.304, 5.039, 16.824], [-3.905, 9.265, 16.768], [-6.193, 7.75, 16.76], [0.862, 2.286, 16.817], [3.138, 3.814, 16.857], [-1.282, 5.82, 19.23], [-3.674, 4.522, 19.29], [1.696, 4.514, 19.208], [-0.583, 3.045, 19.199], [-4.628, 7.208, 19.17], [-2.248, 8.523, 19.138], [0.166, 0.309, 19.124], [2.459, 1.772, 19.168]]}}, {"contact_face": "(111)", "contact_strains_percent": [2.9, 2.9], "area_angstrom2": 60.0, "formula": "Ag18Al33Ga29Mg22N63", "electron_barrier_eV": 1.66, "hole_barrier_eV": 2.52, "interface_energy_J_per_m2": 1.47, "rough_electron_barrier_at_the_opposite_face_eV": 1.09, "k_mesh": [4, 4, 1], "largest_force_eV_per_angstrom": 0.096, "relaxation_settled": true, "thickest_mixed_layer_angstrom": 2.3, "contact_atoms": 40, "contact_atoms_over_3.6_angstrom_from_the_semiconductors": 22, "structure_from_the_learned_potential": {"lattice_angstrom": [[6.291, 5.448, 0.0], [-7.864, 2.724, 0.0], [-2.372, 2.551, 35.712]], "species": ["Ag", "Ag", "Ag", "Mg", "Mg", "Mg", "Ag", "Ag", "Ag", "Ga", "Mg", "Mg", "Mg", "N", "Al", "N", "N", "N", "N", "N", "N", "Al", "Al", "Mg", "Al", "Al", "Ga", "Ga", "Ga", "N", "N", "N", "N", "N", "N", "N", "Ga", "Ga", "Ga", "Ga", "Al", "Al", "Al", "Al", "Al", "Al", "Al", "N", "N", "N", "N", "N", "N", "N", "Ga", "Ga", "Ga", "Ga", "Ga", "Ga", "Ga", "N", "N", "N", "N", "N", "N", "N", "Al", "Al", "Al", "Al", "Al", "Al", "Al", "N", "N", "N", "N", "N", "N", "N", "Ga", "Ga", "Ga", "Ga", "Ga", "Ga", "Ga", "N", "N", "N", "N", "N", "N", "N", "Al", "Al", "Al", "Al", "Al", "Al", "Al", "N", "N", "N", "N", "N", "N", "N", "Ga", "Ga", "Ga", "Ga", "Ga", "Ga", "Ga", "N", "N", "N", "N", "N", "N", "N", "Al", "Al", "Al", "Al", "Al", "Al", "Al", "N", "N", "N", "N", "N", "N", "N", "Mg", "Mg", "Mg", "Mg", "Ag", "Ag", "Mg", "Ag", "Mg", "Ag", "Ag", "Ag", "Mg", "Mg", "Mg", "Ag", "Ag", "Ag", "Mg", "Mg", "Mg", "Ag", "Ag", "Ag", "Mg", "Mg", "Mg"], "cartesian_positions_angstrom": [[1.76, 2.576, -15.507], [-1.513, 6.261, -15.662], [-2.907, 1.993, -13.469], [-5.483, 2.56, -14.765], [-0.817, 3.723, -14.259], [3.818, 4.712, -14.247], [-0.204, 1.063, -13.144], [-3.508, 4.756, -13.548], [1.274, 5.667, -13.006], [1.826, 3.086, -12.979], [-1.349, 6.516, -12.942], [-5.488, 3.259, -12.089], [-1.612, 2.704, -10.705], [3.068, 3.689, -9.881], [3.11, 5.452, -10.364], [-1.45, 6.398, -10.01], [-6.266, 3.633, -9.938], [1.584, 6.332, -9.779], [-1.586, 0.806, -9.921], [-3.202, 3.59, -9.852], [0.027, 3.677, -9.923], [1.556, 2.779, -10.396], [-7.879, 2.742, -10.457], [-3.186, 5.426, -10.612], [0.088, 5.445, -10.449], [-4.698, 2.695, -9.531], [-1.599, 0.908, -7.965], [-3.006, 3.702, -7.932], [-0.02, 3.629, -7.976], [1.568, 2.767, -7.267], [-7.896, 2.713, -7.284], [-0.06, 5.422, -7.258], [-4.726, 2.722, -7.435], [-3.116, 5.478, -7.278], [3.178, 5.418, -7.232], [-1.542, 2.694, -7.26], [-6.383, 3.694, -7.815], [-1.567, 6.37, -8.0], [3.171, 3.62, -7.945], [1.561, 6.216, -7.78], [-4.71, 2.727, -5.415], [-3.144, 5.452, -5.374], [-1.563, 2.71, -5.364], [-0.026, 5.44, -5.355], [-0.014, -0.014, -5.371], [1.569, 2.741, -5.359], [3.163, 5.439, -5.344], [-6.288, 3.625, -4.854], [3.147, 3.626, -4.806], [-3.149, 3.624, -4.845], [-1.583, 6.352, -4.808], [-1.565, 0.902, -4.802], [-0.004, 3.632, -4.806], [1.567, 6.36, -4.855], [-6.291, 3.632, -2.846], [3.145, 3.632, -2.846], [-3.145, 3.632, -2.846], [-1.573, 6.356, -2.846], [-1.573, 0.908, -2.846], [0.0, 3.632, -2.846], [1.573, 6.356, -2.846], [-4.718, 2.724, -2.178], [-3.145, 5.448, -2.178], [-1.573, 2.724, -2.178], [0.0, 5.448, -2.178], [0.0, 0.0, -2.178], [1.573, 2.724, -2.178], [3.145, 5.448, -2.178], [-4.718, 2.724, -0.286], [-3.145, 5.448, -0.286], [-1.573, 2.724, -0.286], [0.0, 5.448, -0.286], [0.0, 0.0, -0.286], [1.573, 2.724, -0.286], [3.145, 5.448, -0.286], [-6.291, 3.632, 0.286], [3.145, 3.632, 0.286], [-3.145, 3.632, 0.286], [-1.573, 6.356, 0.286], [-1.573, 0.908, 0.286], [0.0, 3.632, 0.286], [1.573, 6.356, 0.286], [-6.291, 3.632, 2.252], [3.145, 3.632, 2.252], [-3.145, 3.632, 2.252], [-1.573, 6.356, 2.252], [-1.573, 0.908, 2.252], [0.0, 3.632, 2.252], [1.573, 6.356, 2.252], [-4.718, 2.724, 2.919], [-3.145, 5.448, 2.919], [-1.573, 2.724, 2.919], [0.0, 5.448, 2.919], [0.0, 0.0, 2.919], [1.573, 2.724, 2.919], [3.145, 5.448, 2.919], [-4.723, 2.728, 4.808], [-3.141, 5.45, 4.806], [-1.567, 2.722, 4.808], [-0.003, 5.451, 4.805], [0.003, 0.003, 4.807], [1.568, 2.725, 4.806], [3.148, 5.447, 4.806], [-6.297, 3.638, 5.409], [3.143, 3.626, 5.384], [-3.142, 3.63, 5.376], [-1.572, 6.362, 5.403], [-1.57, 0.903, 5.4], [-0.0, 3.639, 5.402], [1.571, 6.354, 5.383], [-3.136, 3.62, 7.312], [1.568, 6.356, 7.328], [-1.561, 0.886, 7.354], [3.134, 3.613, 7.327], [-1.568, 6.371, 7.358], [-0.0, 3.652, 7.357], [-6.3, 3.656, 7.37], [3.137, 5.426, 7.995], [-4.71, 2.729, 7.985], [-1.573, 2.711, 8.006], [-3.145, 5.432, 7.997], [-0.001, 5.472, 8.051], [1.562, 2.754, 8.06], [-1.562, 8.173, 8.08], [3.103, 5.383, 9.85], [-4.739, 2.726, 9.841], [-1.526, 2.692, 9.861], [-3.147, 5.404, 9.846], [0.038, 5.507, 9.939], [-1.501, 8.209, 9.986], [1.523, 2.783, 9.966], [1.634, 6.399, 10.51], [-6.22, 3.688, 10.523], [3.193, 3.584, 10.604], [-0.072, 3.685, 10.55], [-3.133, 3.6, 10.587], [-1.623, 0.853, 10.548], [-1.636, 6.334, 10.612], [-3.01, 1.794, 11.906], [4.652, 4.538, 11.929], [-1.426, 4.619, 12.013], [-4.894, 4.373, 12.055], [0.859, 6.614, 12.798], [-0.12, 2.252, 12.927], [1.885, 4.205, 13.73], [-2.87, 3.374, 14.156], [-1.18, 7.896, 14.1], [4.004, 5.962, 14.31], [-0.642, 5.164, 14.644], [-5.567, 4.348, 14.769], [1.482, 7.041, 15.538], [-3.322, 6.012, 15.403], [-0.343, 2.478, 15.6], [1.899, 4.227, 16.514], [-2.852, 3.436, 16.934], [-1.14, 7.973, 16.785], [-5.438, 4.316, 17.681], [3.994, 6.039, 17.256], [-0.656, 5.23, 17.442], [1.458, 7.01, 18.489], [-3.236, 6.164, 18.417], [-0.314, 2.456, 18.327], [1.976, 4.248, 19.33], [-2.874, 3.487, 19.672], [-1.155, 7.881, 19.562]]}, "structure_relaxed_in_r2scan": {"lattice_angstrom": [[6.291, 5.448, 0.0], [-7.864, 2.724, 0.0], [-2.391, 2.568, 35.833]], "species": ["Ag", "Ag", "Ag", "Mg", "Mg", "Mg", "Ag", "Ag", "Ag", "Ga", "Mg", "Mg", "Mg", "N", "Al", "N", "N", "N", "N", "N", "N", "Al", "Al", "Mg", "Al", "Al", "Ga", "Ga", "Ga", "N", "N", "N", "N", "N", "N", "N", "Ga", "Ga", "Ga", "Ga", "Al", "Al", "Al", "Al", "Al", "Al", "Al", "N", "N", "N", "N", "N", "N", "N", "Ga", "Ga", "Ga", "Ga", "Ga", "Ga", "Ga", "N", "N", "N", "N", "N", "N", "N", "Al", "Al", "Al", "Al", "Al", "Al", "Al", "N", "N", "N", "N", "N", "N", "N", "Ga", "Ga", "Ga", "Ga", "Ga", "Ga", "Ga", "N", "N", "N", "N", "N", "N", "N", "Al", "Al", "Al", "Al", "Al", "Al", "Al", "N", "N", "N", "N", "N", "N", "N", "Ga", "Ga", "Ga", "Ga", "Ga", "Ga", "Ga", "N", "N", "N", "N", "N", "N", "N", "Al", "Al", "Al", "Al", "Al", "Al", "Al", "N", "N", "N", "N", "N", "N", "N", "Mg", "Mg", "Mg", "Mg", "Ag", "Ag", "Mg", "Ag", "Mg", "Ag", "Ag", "Ag", "Mg", "Mg", "Mg", "Ag", "Ag", "Ag", "Mg", "Mg", "Mg", "Ag", "Ag", "Ag", "Mg", "Mg", "Mg"], "cartesian_positions_angstrom": [[1.799, 2.536, -15.466], [-1.497, 6.257, -15.717], [-2.93, 2.008, -13.366], [-5.409, 2.517, -14.799], [-0.859, 3.708, -14.276], [3.791, 4.752, -14.272], [-0.238, 1.078, -13.173], [-3.537, 4.766, -13.576], [1.239, 5.685, -13.007], [1.819, 3.144, -12.941], [-1.353, 6.519, -12.987], [-5.539, 3.298, -12.16], [-1.602, 2.706, -10.703], [3.067, 3.695, -9.87], [3.101, 5.45, -10.401], [-1.453, 6.398, -9.991], [-6.278, 3.638, -9.93], [1.582, 6.324, -9.764], [-1.593, 0.795, -9.921], [-3.189, 3.596, -9.839], [0.032, 3.684, -9.912], [1.56, 2.794, -10.43], [-7.887, 2.738, -10.5], [-3.193, 5.43, -10.634], [0.081, 5.452, -10.507], [-4.693, 2.69, -9.61], [-1.598, 0.906, -7.984], [-3.018, 3.698, -7.938], [-0.015, 3.635, -7.991], [1.57, 2.761, -7.261], [-7.889, 2.72, -7.283], [-0.055, 5.426, -7.246], [-4.727, 2.724, -7.409], [-3.115, 5.482, -7.273], [3.172, 5.424, -7.226], [-1.541, 2.697, -7.26], [-6.378, 3.694, -7.864], [-1.563, 6.372, -8.026], [3.168, 3.626, -7.959], [1.563, 6.226, -7.807], [-4.714, 2.731, -5.43], [-3.144, 5.456, -5.386], [-1.561, 2.711, -5.378], [-0.024, 5.443, -5.366], [-0.008, -0.011, -5.384], [1.571, 2.736, -5.371], [3.16, 5.444, -5.354], [-6.286, 3.627, -4.833], [3.146, 3.631, -4.795], [-3.145, 3.628, -4.83], [-1.582, 6.356, -4.793], [-1.564, 0.902, -4.792], [-0.002, 3.634, -4.793], [1.568, 6.365, -4.829], [-6.291, 3.632, -2.846], [3.145, 3.632, -2.846], [-3.145, 3.632, -2.846], [-1.573, 6.356, -2.846], [-1.573, 0.908, -2.846], [0.0, 3.632, -2.846], [1.573, 6.356, -2.846], [-4.718, 2.724, -2.178], [-3.145, 5.448, -2.178], [-1.573, 2.724, -2.178], [0.0, 5.448, -2.178], [0.0, 0.0, -2.178], [1.573, 2.724, -2.178], [3.145, 5.448, -2.178], [-4.718, 2.724, -0.286], [-3.145, 5.448, -0.286], [-1.573, 2.724, -0.286], [0.0, 5.448, -0.286], [0.0, 0.0, -0.286], [1.573, 2.724, -0.286], [3.145, 5.448, -0.286], [-6.291, 3.632, 0.286], [3.145, 3.632, 0.286], [-3.145, 3.632, 0.286], [-1.573, 6.356, 0.286], [-1.573, 0.908, 0.286], [0.0, 3.632, 0.286], [1.573, 6.356, 0.286], [-6.291, 3.632, 2.252], [3.145, 3.632, 2.252], [-3.145, 3.632, 2.252], [-1.573, 6.356, 2.252], [-1.573, 0.908, 2.252], [0.0, 3.632, 2.252], [1.573, 6.356, 2.252], [-4.718, 2.724, 2.919], [-3.145, 5.448, 2.919], [-1.573, 2.724, 2.919], [0.0, 5.448, 2.919], [0.0, 0.0, 2.919], [1.573, 2.724, 2.919], [3.145, 5.448, 2.919], [-4.724, 2.726, 4.817], [-3.142, 5.45, 4.813], [-1.567, 2.722, 4.816], [-0.003, 5.449, 4.813], [0.002, 0.002, 4.816], [1.567, 2.722, 4.816], [3.149, 5.445, 4.814], [-6.297, 3.636, 5.398], [3.142, 3.626, 5.373], [-3.142, 3.631, 5.362], [-1.571, 6.361, 5.391], [-1.568, 0.904, 5.386], [0.001, 3.639, 5.39], [1.572, 6.352, 5.369], [-3.136, 3.621, 7.314], [1.569, 6.356, 7.328], [-1.56, 0.884, 7.354], [3.138, 3.612, 7.332], [-1.572, 6.37, 7.362], [0.001, 3.654, 7.361], [-6.303, 3.653, 7.378], [3.138, 5.428, 7.97], [-4.709, 2.728, 7.958], [-1.571, 2.709, 7.978], [-3.144, 5.429, 7.982], [-0.0, 5.475, 8.025], [1.564, 2.753, 8.03], [-1.566, 8.169, 8.062], [3.101, 5.39, 9.844], [-4.732, 2.722, 9.834], [-1.526, 2.698, 9.851], [-3.155, 5.392, 9.857], [0.04, 5.51, 9.935], [-1.515, 8.2, 9.994], [1.53, 2.783, 9.958], [1.629, 6.4, 10.483], [-6.224, 3.685, 10.472], [3.19, 3.592, 10.554], [-0.066, 3.69, 10.504], [-3.129, 3.583, 10.537], [-1.626, 0.856, 10.518], [-1.638, 6.325, 10.594], [-2.986, 1.808, 11.902], [4.61, 4.504, 11.964], [-1.371, 4.628, 12.036], [-5.024, 4.28, 12.12], [0.947, 6.66, 12.958], [-0.148, 2.258, 13.058], [1.855, 4.185, 13.829], [-2.935, 3.389, 14.155], [-1.203, 7.882, 14.162], [3.959, 5.964, 14.34], [-0.688, 5.152, 14.71], [-5.593, 4.339, 14.822], [1.449, 7.043, 15.684], [-3.354, 6.016, 15.52], [-0.369, 2.459, 15.698], [1.876, 4.196, 16.606], [-2.856, 3.426, 16.978], [-1.177, 7.942, 16.878], [-5.449, 4.298, 17.714], [3.964, 6.018, 17.331], [-0.666, 5.226, 17.56], [1.45, 6.999, 18.618], [-3.256, 6.143, 18.536], [-0.329, 2.446, 18.414], [1.986, 4.252, 19.418], [-2.876, 3.486, 19.739], [-1.179, 7.856, 19.652]]}}], "notes_on_the_results": {"notes": ["in all of its cells the two crystals have mixed, so the interface isn't abrupt: the barrier there is that of the mixed layer found, and not of the contact's own crystal and face, and the interface energy includes the heat of that reaction, as far as this thin cell and short search let it go", "the search could add or remove atoms at the chemical potentials given, as if from a reservoir, and the interface energy includes what that gained; had the two crystals been their only source, with pure elements left over or the alloy's proportions shifted, the same cells would give 1.55 J/m², or less if those elements reacted in turn"]}, "run_times": ["structure search with the learned potential PET-MAD, 3 runs (164 to 172 atoms): 660 to 716 s each on 16 vCPUs (AMD EPYC).", "r²SCAN relaxation in our DFT code, 3 runs (164 to 172 atoms): 295 to 391 s each on 16 vCPUs (Intel Xeon).", "r²SCAN single point in our DFT code (164 atoms): 931 s on 16 vCPUs (Intel Xeon).", "r²SCAN single point in our DFT code, 2 runs (165 to 172 atoms): 279 to 347 s each on 16 vCPUs (Intel Xeon)."]}